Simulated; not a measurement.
{"step": "Rh(CH3)(PF3)2* + H* → Rh(PF3)2* + CH4*", "face": "Rh(211)", "about": "Part of a network of reactions for the thermal atomic layer deposition of Rh on itself. The slab was cut from the crystal at rev-vdW-DF2's lattice (a = 3.811 Å), and is 8.4 Å thick, with its lowest 50% of atoms held. It has (111) terraces three atoms wide, between (100) steps. In rev-vdW-DF2's tests of this slab with Cl, CO and an adatom, a finer k-mesh than the energies' moved an energy of adsorption by up to 0.02 eV (1.3%), a wider cell (where the site was the same) by 0.006 eV (0.4%), and more held layers by 0.03 eV (1.7%), where the percentages are of those energies' mean size. The clean slab has no moment in rev-vdW-DF2, but r²SCAN+rVV10 has a magnetic state that is 2 meV an atom lower, which isn't used.", "method": "Plane-wave PAW DFT in our DFT code. rev-vdW-DF2 made the structures and vibrations, from starts that learned potentials proposed, and r²SCAN+rVV10, optB88-vdW and RPBE are single points on those structures. optB88-vdW is close kin to rev-vdW-DF2, so their agreement shows little, and RPBE has no dispersion, so it binds large fragments too weakly. A star marks what is adsorbed. Each fragment is alone in its cell on a clean face, where a film that grows is crowded and rough. Energies are electronic, with no zero-point energy unless they say so. The slab is Rh120, with its lowest 60 atoms held, in a cell of 1.78 nm² by 25 Å, with a dipole correction. Its k-mesh is 2×2 shifted for structures and 2×2 shifted for energies, which are extrapolated from a Gaussian smearing of 0.2 eV. Each energy had a search for lower electronic states. rev-vdW-DF2's also tested for a magnet, and the other methods have spin only where it found one. Wavenumbers are with the slab held still, so by the reduced mass the stretch of a bond to one of its atoms is too low, by up to about half where that atom is much the lighter. Reactants and products are each at their lowest found, and apart, from runs that aren't among those timed here. Atoms count as bonded within 1.22 times the sum of their covalent radii plus 0.1 Å, and hollows of different stacking aren't told apart.", "search": "The learned potential PET-MAD began 36 scans and 80 guesses with the bonds half made, and refined the lowest, which it also tried at 24 other places. Another learned potential climbed from 32 copies of the lowest tops. A second search began from a low pose of Rh(CH3)(PF3)2* that DFT had relaxed. DFT tried 1 of the lowest paths, and a lower one may exist. Moves between sites and conformers are taken to be faster than the step. One calculator jumped between all these structures, which is the likely cause of any warning on its trajectory's energy.", "known_errors": ["Against 15 barriers of small molecules on Ru, Rh, Ir and NiAl, derived from measurements (three are those of functionals that match molecular beams, one of them RPBE), the mean absolute error was 0.41 eV (46% of the mean size) in rev-vdW-DF2, 0.50 (55%) in r²SCAN+rVV10, 0.35 (39%) in optB88-vdW and 0.16 (18%) in RPBE. On average rev-vdW-DF2 put the 7 from the gas 0.56 eV (77%) too low, the 5 splittings on the surface 0.29 eV (31%) too low and the 3 recombinations 0.28 eV (22%) too high. In rev-vdW-DF2, 29 differences between them of over 0.2 eV (0.87 on average) were 58% off, and 86% had the right sign. So rev-vdW-DF2 missed our pass mark (0.2 eV and 25%, with differences under 50% off and 85% right in sign). RPBE met it. Trends between faces are barely tested. No measured case had a halogen, a precursor or a large ligand, or was on Mo or a silicide.", "In all 26 whole reactions that were checked against tabulated enthalpies (of metal halides, carbonyls and RuO₄), all four methods put the way from the gaseous precursor to the film too far uphill, by a mean 1.6 to 1.9 eV a molecule (47% to 57% of the mean size). Their spread doesn't show this error, and how it's shared among the steps is unknown.", "A random 162 steps were searched again on PET-MAD alone, about three times as hard and from another seed. In rev-vdW-DF2 its top was over 0.1 eV lower (about 14% of a typical barrier) in 24, and that much higher in 11. Only 10 of the lower ones were converged saddles that lead to the products, and those were at most 0.5 eV lower.", "As a test of the program alone, VASP made r²SCAN+rVV10 single points on the same structures for 1099 steps of smaller fragments without spin. Its barriers differed from our DFT code's by a mean 0.004 eV (0.6% of their mean size), and by at most 0.03."], "outcome": "The top is a saddle that was converged on DFT's forces, with a negative curvature along its mode. DFT relaxations from its two sides gave the structures before and after it. Those could stop at 0.05 eV/Å, so either may be a shelf and no true minimum.", "top_above_the_reactants_eV": {"rev-vdW-DF2": 0.92, "r²SCAN+rVV10": 1.02, "optB88-vdW": 0.9, "RPBE": 0.9, "range": "0.12 eV, 13% of their mean size (0.12 eV without RPBE)"}, "reaction_energy_eV": {"rev-vdW-DF2": -0.44, "r²SCAN+rVV10": -0.28, "optB88-vdW": -0.59, "RPBE": -0.96, "range": "0.68 eV, 120% of their mean size (0.31 eV without RPBE)", "signs": "agree"}, "rates": {"about": "By transition-state theory, at kT/h over the highest in free energy of the top and the two sides, with no tunnelling, diffusion or count of equivalent paths. Where two fragments meet, a constant is per site, and is to be multiplied by both coverages. The adsorbate's atoms vibrate harmonically on a rigid slab, with imaginary modes and those under 50 cm⁻¹ raised to that, which understates the entropy of what is loosely bound.", "°C": [200, 300, 400], "forward": {"rev-vdW-DF2_zero_point_change_to_the_top_eV": 0.03, "rev-vdW-DF2_prefactor_over_the_top_at_300_°C_per_s": "1.1e+13", "log10_rate_constant_per_s": {"rev-vdW-DF2": [2.8, 4.7, 5.9], "r²SCAN+rVV10": [1.7, 3.8, 5.2], "optB88-vdW": [3.1, 4.8, 6.1], "RPBE": [3.0, 4.8, 6.1], "range": [1.4, 1.0, 0.9], "range_without_RPBE": [1.4, 1.0, 0.9]}}, "backward": {"rev-vdW-DF2_zero_point_change_to_the_top_eV": -0.15, "rev-vdW-DF2_prefactor_over_the_top_at_300_°C_per_s": "1.0e+11", "log10_rate_constant_per_s": {"rev-vdW-DF2": [-1.9, 0.3, 1.9], "r²SCAN+rVV10": [-1.4, 0.8, 2.4], "optB88-vdW": [-3.3, -0.8, 1.0], "RPBE": [-7.3, -4.1, -1.8], "range": [5.9, 4.9, 4.2], "range_without_RPBE": [1.9, 1.6, 1.4]}}}, "in_rev-vdW-DF2": {"apart": {"Rh(CH3)(PF3)2*": "Rh to 5 Rh; C to 1 Rh; H to 1 Rh; P to 1 Rh (×2)", "H*": "H to 2 Rh", "Rh(PF3)2*": "Rh to 5 Rh", "CH4*": "no bond to the slab"}, "along_the_path": {"before": {"eV_against_the_top_on_the_structures_mesh": -0.56, "parting_Rh1–C2_Å": 2.17, "forming_C2–H14_Å": 2.87, "bonded": "Rh to 5 Rh; C to 1 Rh; H to 1 Rh; P to 1 Rh (×2); H to 3 Rh"}, "top": {"eV_against_the_top_on_the_structures_mesh": 0.0, "parting_Rh1–C2_Å": 2.29, "forming_C2–H14_Å": 1.57, "bonded": "Rh to 5 Rh; P to 1 Rh (×2); F to 1 Rh"}, "after": {"eV_against_the_top_on_the_structures_mesh": -1.16, "parting_Rh1–C2_Å": 4.58, "forming_C2–H14_Å": 1.11, "bonded": "Rh to 5 Rh; P to 1 Rh (×2)"}}, "at_the_top": {"bonds_to_the_slab_Å": {"Rh1–Rh(s)": [2.68, 2.69, 2.7, 2.7, 2.75], "P7–Rh(s)": [2.7], "F10–Rh(s)": [2.29], "P11–Rh(s)": [2.25]}, "own_bonds_Å": {"Rh1–C2": 2.29, "Rh1–P7": 2.22, "F6–P7": 1.6, "P7–F8": 1.59, "P7–F9": 1.59, "Rh1–P11": 2.44, "F10–P11": 1.72, "P11–F12": 1.59, "P11–F13": 1.6, "Rh1–H14": 1.7}, "bader_charge_e": -0.22, "bader_charges_e": {"Rh1": 0.0, "C2": -0.18, "F6": -0.79, "P7": 2.35, "F8": -0.8, "F9": -0.8, "F10": -0.76, "P11": 2.17, "F12": -0.79, "F13": -0.8}, "work_function_eV": {"clean": 5.14, "with_it": 5.37}, "d_band_centre_of_the_bonded_atoms_when_clean_eV": -1.74, "largest_move_of_a_slab_atom_Å": 0.28, "wavenumbers_cm-1": "1024i 31 38 53 60 82 88 98 113 119 139 157 169 188 192 199 209 230 254 273 310 329 370 379 410 473 481 496 742 769 779 787 796 808 847 1168 1376 1391 1565 2919 3008 3086", "structure_Å": "Rh1 0.00 0.00 0.94; C2 0.34 -1.89 2.19; H3 -0.48 -2.61 2.14; H4 0.34 -1.38 3.16; H5 1.30 -2.41 2.05; F6 -0.60 0.77 3.95; P7 -1.24 0.98 2.51; F8 -1.47 2.54 2.67; F9 -2.68 0.46 2.93; F10 3.66 1.60 2.08; P11 2.09 0.96 1.76; F12 2.31 0.01 3.02; F13 1.49 2.27 2.45; H14 0.48 -1.60 0.65; Rh(s) -0.11 1.39 -1.37; Rh(s) 0.46 -1.31 -1.35; Rh(s) 2.32 0.52 -0.44; Rh(s) -2.36 0.93 0.04; Rh(s) -1.83 -1.75 0.01; Rh(s) 4.23 2.31 -0.01"}}, "notes": ["Whatever has over nine atoms other than H is in a wider cell than the rest. Each energy is taken against its own cell's clean slab."], "run_times": ["a search for a fragment's poses with the learned potential PET-MAD (133 atoms): 1,310 s on 16 vCPUs (Intel Xeon).", "a search for a step's saddles with the learned potential PET-MAD, 2 runs (134 atoms): 4,672 to 9,818 s each on 16 vCPUs (Intel Xeon).", "rev-vdW-DF2 search for a saddle and its ends in our DFT code, with the learned potential PET-MAD choosing the steps, 3 runs (134 atoms): 4,338 to 6,807 s each on 16 vCPUs (Intel Xeon).", "rev-vdW-DF2 relaxation of a slab in our DFT code (120 atoms): 124 s on 16 vCPUs (AMD EPYC).", "rev-vdW-DF2 single point on a slab in our DFT code, with a search for lower electronic states, 3 runs (120 to 134 atoms): 351 to 1,265 s each on 16 vCPUs (Intel Xeon).", "r²SCAN+rVV10 single point on a slab in our DFT code, with a search for lower electronic states, 2 runs (120 to 134 atoms): 280 to 295 s each on 16 vCPUs (AMD EPYC).", "optB88-vdW single point on a slab in our DFT code, with a search for lower electronic states, 2 runs (120 to 134 atoms): 85 to 89 s each on 16 vCPUs (AMD EPYC).", "RPBE single point on a slab in our DFT code, with a search for lower electronic states, 2 runs (120 to 134 atoms): 119 to 174 s each on 16 vCPUs (AMD EPYC, Intel Xeon).", "searches for saddles and their ends with a learned potential, and not DFT (134 atoms): 31 s on one shared H100.", "rev-vdW-DF2 force constants of an adsorbate by finite differences in our DFT code, 3 runs (134 atoms): 1,272 to 2,651 s each on 16 vCPUs (AMD EPYC, Intel Xeon)."]}